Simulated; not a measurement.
{"formula": "Cu2MgSnSe4", "space_group": "I-4", "property": "phonon spectrum", "method": {"name": "harmonic phonons by finite displacements in r²SCAN", "program": "The DFT code for the forces and phonopy 4.13 for the interpolation, with our own scripts for the force constants and sums", "known_error": "In our tests of r²SCAN on insulators without moments, the highest optical frequency at Γ, without any longitudinal shift, was typically 1.3% from the measured one (91 crystals) and the entropy at 298 K 1.2% (62), with nine in ten within about 6 and 4%, but one soft polar mode was 30% too low."}, "notes": ["The force constants are from frozen waves at 4 distinct wavevectors, on a superlattice that is at least 11 Å across.", "The sums over the modes are given whether or not the crystal survives to each temperature, and leave out anharmonicity and thermal expansion.", "An instability between the calculated wavevectors could be missed, as could a weak one to a uniform strain.", "The Debye temperature is that of a Debye spectrum with the same mean frequency, and can lie far from the usual one, which rests on the sound waves.", "The dispersion's lines are in the reciprocal axes of the conventional cell, and run from Γ up to the wave that doubles the primitive cell. A point with * is interpolated, which is least sure for the lowest branches, and can make a real mode imaginary. Without the LO–TO splitting, its longitudinal modes may be too low at ζ = 0, and any interpolated point is less sure.", "Wavevectors q are in the reciprocal axes of the conventional cell.", "The values leave out spin–orbit coupling.", "The remaining notes are on the crystal's structure and ground state.", "r²SCAN puts Cu's and Ag's filled d levels too high, so such a compound's gap is typically 0.6 to 1.1 eV too narrow, and can close."], "caution": "Some of these results are doubtful; see the notes after them.", "values": {"has_imaginary_modes": false, "highest_frequency_cm-1": 294, "optical_frequencies_at_gamma_cm-1": [59, 59, 76, 83, 83, 86, 144, 144, 160, 165, 169, 178, 178, 184, 187, 215, 215, 221, 279, 285, 285], "frequencies_at_zone_boundary_cm-1": {"q = (1/2, 1/2, 0)": [43, 46, 49, 52, 54, 57, 75, 82, 122, 133, 142, 144, 168, 172, 176, 181, 185, 194, 217, 218, 223, 279, 286, 291], "q = (1/2, 0, 1/2)": [46, 53, 58, 64, 67, 70, 84, 86, 106, 123, 143, 148, 169, 171, 173, 179, 183, 187, 214, 224, 227, 273, 289, 294], "q = (0, 0, 1)": [49, 49, 56, 56, 64, 64, 67, 70, 93, 126, 148, 148, 172, 178, 178, 180, 181, 191, 217, 217, 232, 289, 289, 289]}, "dispersion_cm-1": {"(ζ, 0, 0)": {"ζ = 0": [0, 0, 0, 59, 59, 76, 83, 83, 86, 144, 144, 160, 165, 169, 178, 178, 184, 187, 215, 215, 221, 279, 285, 285], "ζ = 1/4*": [32, 36, 52, 60, 64, 71, 78, 83, 89, 140, 142, 157, 164, 172, 175, 179, 183, 187, 214, 221, 222, 275, 287, 288], "ζ = 1/2*": [48, 54, 55, 60, 70, 75, 81, 85, 103, 129, 136, 152, 168, 170, 174, 180, 183, 187, 214, 224, 227, 273, 289, 293], "ζ = 3/4*": [51, 54, 56, 62, 66, 69, 72, 75, 102, 127, 139, 149, 171, 174, 175, 179, 183, 190, 216, 223, 228, 282, 290, 292], "ζ = 1": [49, 49, 56, 56, 64, 64, 67, 70, 93, 126, 148, 148, 172, 178, 178, 180, 181, 191, 217, 217, 232, 289, 289, 289]}, "(ζ, ζ, 0)": {"ζ = 0": [0, 0, 0, 59, 59, 76, 83, 83, 86, 144, 144, 160, 165, 169, 178, 178, 184, 187, 215, 215, 221, 279, 285, 285], "ζ = 1/8*": [21, 24, 41, 60, 62, 72, 80, 82, 88, 142, 143, 158, 164, 171, 176, 180, 183, 187, 216, 217, 221, 277, 286, 287], "ζ = 1/4*": [36, 45, 58, 60, 64, 72, 74, 80, 90, 140, 141, 154, 164, 172, 175, 182, 183, 189, 217, 217, 223, 275, 287, 289], "ζ = 3/8*": [43, 50, 52, 56, 60, 63, 71, 82, 108, 138, 142, 147, 167, 172, 176, 181, 185, 192, 217, 218, 224, 277, 287, 290], "ζ = 1/2": [43, 46, 49, 52, 54, 57, 75, 82, 122, 133, 142, 144, 168, 172, 176, 181, 185, 194, 217, 218, 223, 279, 286, 291]}, "(0, 0, ζ)": {"ζ = 0": [0, 0, 0, 59, 59, 76, 83, 83, 86, 144, 144, 160, 165, 169, 178, 178, 184, 187, 215, 215, 221, 279, 285, 285], "ζ = 1/4*": [16, 16, 29, 59, 59, 74, 81, 81, 84, 144, 144, 156, 166, 171, 178, 178, 183, 189, 215, 215, 223, 280, 285, 285], "ζ = 1/2*": [30, 30, 55, 58, 58, 71, 75, 75, 79, 146, 146, 146, 168, 175, 178, 178, 182, 191, 216, 216, 226, 284, 287, 287], "ζ = 3/4*": [43, 43, 56, 56, 68, 69, 69, 71, 82, 134, 147, 147, 170, 178, 178, 179, 181, 191, 216, 216, 230, 287, 289, 289], "ζ = 1": [49, 49, 56, 56, 64, 64, 67, 70, 93, 126, 148, 148, 172, 178, 178, 180, 181, 191, 217, 217, 232, 289, 289, 289]}}, "density_of_states": {"bin_width_cm-1": 20, "percent_of_modes": [0, 2, 14, 14, 5, 2, 5, 8, 14, 11, 6, 7, 0, 4, 9]}, "mean_frequency_cm-1": 150, "mean_frequency_by_element_cm-1": {"Cu": 113, "Mg": 247, "Sn": 136, "Se": 148}, "debye_temperature_of_the_mean_frequency_K": 288, "widest_gap_cm-1": 41, "branch_groups": [{"branches": 18, "range_cm-1": [0, 196], "kinetic_energy_percent": {"Se": 54, "Cu": 33}}, {"branches": 3, "range_cm-1": [214, 232], "kinetic_energy_percent": {"Se": 58, "Sn": 41}}, {"branches": 3, "range_cm-1": [273, 294], "kinetic_energy_percent": {"Mg": 80, "Se": 20}}], "zero_point_energy_meV_per_atom": 27.9, "vibrational_free_energy_meV_per_atom": {"50 K": 27, "100 K": 22, "200 K": -1, "298 K": -35, "600 K": -182, "1000 K": -437}, "vibrational_entropy_J_per_K_mol_atoms": {"50 K": 5.6, "100 K": 14.6, "200 K": 28.4, "298 K": 37.6, "600 K": 54.6, "1000 K": 67.2}, "isochoric_heat_capacity_J_per_K_mol_atoms": {"50 K": 9.1, "100 K": 16.9, "200 K": 22.2, "298 K": 23.6, "600 K": 24.6, "1000 K": 24.8}, "isochoric_specific_heat_at_298_K_J_per_g_K": 0.323, "mean_on_site_force_constant_N_per_m": {"Cu": 58, "Mg": 96, "Sn": 171, "Se": 123}, "rms_displacement_along_one_axis_at_298_K_Å": {"Cu": 0.139, "Mg": 0.121, "Sn": 0.102, "Se": 0.107}, "rms_displacement_along_one_axis_at_0_K_Å": {"Cu": 0.055, "Mg": 0.061, "Sn": 0.039, "Se": 0.044}, "rms_displacement_by_axis_at_298_K_Å": {"Cu": {"c": 0.135, "perpendicular to c": 0.141}, "Mg": {"c": 0.12, "perpendicular to c": 0.122}, "Sn": {"c": 0.102, "perpendicular to c": 0.102}, "Se": {"c": 0.109, "perpendicular to c": 0.107}}}, "structure": {"cell": {"a": 5.754, "c": 11.597}, "sites": [["Cu", "2a", 0, 0, 0], ["Cu", "2c", 0, 0.5, 0.25], ["Mg", "2b", 0, 0, 0.5], ["Sn", "2d", 0, 0.5, 0.75], ["Se", "8g", 0.2267, 0.25, 0.1239]], "relaxed_in": "r²SCAN", "starting_structure": "a calculated one from the Open Quantum Materials Database"}, "ground_state": {"method": "r²SCAN", "program": "dft", "energy_above_hull_meV_per_atom": 21, "magnetic_order": "none"}, "notes_on_the_results": {"notes": ["With so small a gap the electrons are smeared by 0.15 eV, as a metal's are, which can put some of them across it.", "The band gap in r²SCAN is too small for Born charges, so the LO–TO splitting is left out near Γ, and the top of each band of modes may be too low. So may the highest frequency, and any gap between the bands may be too wide or not be real.", "The zone's boundary is listed only where a wave doubles the cell. The softest mode there has 45% of its kinetic energy on Se, 41% on Cu and 13% on Sn. Cu moves furthest."]}, "run_times": {"this_property": ["r²SCAN single point (8 atoms, 576 k-points): 47 s on 4 vCPUs (AMD EPYC).", "r²SCAN single point, 58 runs: from 23 s (8 atoms, 576 k-points) to 2.9 min (16 atoms, 288 k-points) on 16 vCPUs, summing to 69 min.", "phonopy, phonon spectrum and thermal properties from given force constants (8 atoms): 2 s on 4 vCPUs (Intel Xeon).", "phonopy, phonon density of states from given force constants (8 atoms): 1 s on 4 vCPUs (Intel Xeon).", "phonopy, phonon dispersion from given force constants (8 atoms): 1 s on 4 vCPUs (Intel Xeon).", "Together these used 18 vCPU-hours."]}}